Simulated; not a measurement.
{"formula": "AgIn3P2Se2", "space_group": "P-4m2", "property": "point defect", "of": {"defect": "Se vacancy"}, "method": {"name": "HSE06 supercell at one k-point, with the atoms held where r²SCAN+rVV10 left them after a search in PBEsol, and corrected for its size", "program": "VASP 6.6.1, with our DFT code for the band gap and the permittivities, and pydefect 0.10.1 for the correction", "known_error": "Seven anion vacancies' levels were 0.5 eV from measured ones on average."}, "notes": ["Only the nearest neighbours are listed, so longer bonds may be left out.", "The remaining notes are on the crystal's structure and ground state.", "r²SCAN+rVV10 puts Cu's and Ag's filled d levels too high, so such a compound's gap is typically 0.6 to 1.1 eV too narrow, and can close."], "caution": "Some of these results are doubtful; see the notes after them.", "values": {"host_band_gap_eV": 0.94, "stable_charges": [2, 0, -1], "transition_levels": [{"charges": "+2/0", "above_valence_band_eV": 0.32, "below_conduction_band_eV": 0.62}, {"charges": "0/-1", "above_valence_band_eV": 0.91, "below_conduction_band_eV": 0.03}]}, "structure": {"cell": {"a": 4.175, "c": 12.172}, "sites": [["Ag", "1a", 0, 0, 0], ["In", "1d", 0, 0, 0.5], ["In", "2f", 0.5, 0.5, 0.2597], ["P", "2g", 0, 0.5, 0.3795], ["Se", "2g", 0, 0.5, 0.8686]], "relaxed_in": "r²SCAN+rVV10", "starting_structure": "a calculated one, made by putting other elements into a structure from the Materials Project or the Crystallography Open Database and relaxing it with the learned potential PET-OMat"}, "ground_state": {"method": "r²SCAN+rVV10", "program": "our DFT code", "energy_above_hull_meV_per_atom": 12, "magnetic_order": "none"}, "notes_on_the_results": {"notes": ["Charges from +2 to −2 were calculated, in a supercell of 64 atoms whose images lie 11.8 Å apart. There, at one mean-value k-point, away from Γ, VASP relaxed 14 defect structures with PBEsol, and then, with r²SCAN+rVV10, the best at each charge that the defect held. A relaxation stops, often at its first step in the second functional, once it is predicted to gain under 4 meV more in the first or 8 meV in the second, and that gain is counted. One that runs out of steps may have up to 50 meV left. The size correction (after Kumagai and Oba) uses a static permittivity of 10.3 to 11.2 by axis, from our DFT code's perturbation theory with r²SCAN. That functional gives this crystal a direct gap of only 0.47 eV, so the permittivity is a rough one, from a coarse k-mesh that avoids the points of high symmetry.", "VASP then ran HSE06 on five of the defect's structures and on the perfect cell, with the atoms held. Those are the states that were stable in r²SCAN or might become so, and the hybrid hasn't tested any other charge. The valence-band top is the perfect cell's highest level, moved by r²SCAN's step from its k-point to the true top, and the gap of 0.9 eV is HSE06's by our DFT code.", "As the Fermi level rises through the gap, the defect's charge goes from +2 to 0, then −1. (+2/0) lies 0.32 eV above the valence-band top and 0.62 eV below the conduction-band bottom. It takes more than one electron at once (negative U), and there the charge +1 lies 0.31 eV higher. (0/−1) lies 0.91 eV above the valence-band top and 0.03 eV below the conduction-band bottom.", "Counting from the valence-band top, the study from r²SCAN+rVV10's energies, in the same gap, has (+2/0) at 0.15 eV; (0/−2) at 0.79 eV. Not all of that study's levels are settled.", "At a charge of +2, its 2 nearest In (at first 2.61 Å away) move about 0.5 Å outwards, and its 2 nearest Ag (at first 2.63 Å away) move about 0.65 Å outwards. At a charge of 0, its 2 nearest In (at first 2.61 Å away) move about 0.45 Å inwards, and its 2 nearest Ag (at first 2.63 Å away) move about 0.65 Å outwards. At a charge of −1, with one unpaired electron and 44% of the atoms' spin on two In, one Ag atom nearby moves 1.1 Å towards the site, and then has 3 Se at 2.69 to 3.11 Å, 1 Ag at 2.72 Å and 2 In at 2.98 to 3.04 Å, while one other Ag atom moves 1.1 Å towards the site.", "Not every starting structure settled in the search for a distortion that traps an electron at a charge of +2, so a lower state at a charge of +1 may have been missed.", "The level (0/−1) lies so near the conduction-band bottom that the charge −1 may not be stable."]}, "run_times": {"this_property": ["Our DFT code, r²SCAN single point, 2 runs (8 atoms): 8 s (50 k-points) and 14 s (243 k-points) on 4 vCPUs (AMD EPYC).", "Our DFT code, r²SCAN single point with band energies, 2 runs (8 atoms, 128 k-points): 12 s (bands at 3 k-points) and 20 s (bands at 78 k-points) on 4 vCPUs (AMD EPYC).", "Our DFT code, HSE06 single point, 2 runs (8 atoms, 147 k-points): 49 to 68 s each on 16 vCPUs (AMD EPYC).", "Our DFT code, r²SCAN single point with band energies (8 atoms, 147 k-points, bands at 4 k-points): 12 s on 4 vCPUs (AMD EPYC).", "Our DFT code, r²SCAN DFPT permittivity and Born charges with their ground state (8 atoms, 36 k-points): 3.8 min on 4 vCPUs (AMD EPYC).", "Our DFT code, r²SCAN DFPT Γ-point phonons with their ground state (8 atoms, 36 k-points): 12 min on 4 vCPUs (AMD EPYC).", "pydefect, finite-size charge corrections, 18 runs: 2 to 3 s each on 4 vCPUs (AMD EPYC), summing to 41 s.", "Its runs, timed or not, include those on the perfect crystal, and the semilocal search for the defect's structures."]}}